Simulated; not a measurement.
{"formula": "AgCu2PS4", "space_group": "I-42m", "property": "point defect", "of": {"defect": "interstitial S"}, "method": {"name": "HSE06 supercell at one k-point, with the atoms held where r²SCAN left them after a search in PBEsol, and corrected for its size", "program": "VASP 6.6.1, with our DFT code for the band gap and the permittivities, and pydefect 0.10.1 for the correction"}, "notes": ["Charges from +2 to −2 were calculated, in a supercell of 48 atoms whose images lie 10.0 Å apart. There, at one mean-value k-point, away from Γ, VASP relaxed 16 defect structures with PBEsol, and then, with r²SCAN, the best at each charge that the defect held. A relaxation stops, often at its first step in the second functional, once it is predicted to gain under 4 meV more in the first or 8 meV in the second, and that gain is counted. One that runs out of steps may have up to 50 meV left. The size correction (after Kumagai and Oba) uses a static permittivity of 9.8 to 10.0 by axis.", "Each charge's spin was chosen at a k-point that splits degenerate levels, and in PBEsol unless another came close there, so a higher one may be the true one. Only its likeliest places were calculated, so a lower one may have been missed. Only the nearest neighbours are listed, so longer bonds may be left out.", "The remaining notes are on the crystal's structure and ground state.", "r²SCAN puts Cu's and Ag's filled d levels too high, so such a compound's gap is typically 0.6 to 1.1 eV too narrow, and can close."], "caution": "Some of these results are doubtful; see the notes after them.", "structure": {"cell": {"a": 5.503, "c": 9.73}, "sites": [["Ag", "2a", 0, 0, 0], ["Cu", "4d", 0, 0.5, 0.25], ["P", "2b", 0, 0, 0.5], ["S", "8i", 0.2139, 0.2139, 0.3722]], "relaxed_in": "r²SCAN", "starting_structure": "a calculated one from the Alexandria database"}, "values": {"host_band_gap_eV": 2.53, "stable_charges": [1, 0, -2], "transition_levels": [{"charges": "+1/0", "above_valence_band_eV": 0.47, "below_conduction_band_eV": 2.06}, {"charges": "0/-2", "above_valence_band_eV": 2.12, "below_conduction_band_eV": 0.42}]}, "ground_state": {"method": "r²SCAN", "program": "our DFT code", "energy_above_hull_meV_per_atom": 0, "magnetic_order": "none"}, "notes_on_the_results": {"notes": ["VASP then ran HSE06 on five of the defect's structures and on the perfect cell, with the atoms held. Those are the states that were stable in r²SCAN or might become so, and the hybrid hasn't tested any other charge. The valence-band top is the perfect cell's highest level, moved by r²SCAN's step from its k-point to the true top, and the gap of 2.5 eV is HSE06's by our DFT code.", "As the Fermi level rises through the gap, the defect's charge goes from +1 to 0, then −2. (+1/0) lies 0.47 eV above the valence-band top and 2.06 eV below the conduction-band bottom. (0/−2) lies 2.12 eV above the valence-band top and 0.42 eV below the conduction-band bottom. It takes more than one electron at once (negative U), and there the charge −1 lies 0.41 eV higher.", "Counting from the valence-band top, the study from r²SCAN's energies, in the same gap, has (+2/+1) at 0.17 eV; (+1/0) at 0.83 eV; (0/−2) at 2.08 eV. Not all of that study's levels are settled.", "At a charge of −2, it has 1 P at 2.17 Å, 2 Cu at 2.32 to 2.40 Å and 1 Ag at 2.45 Å, and one S atom has moved 1.0 Å away from it. At a charge of 0, it has 1 S at 2.01 Å and 1 Cu at 2.23 Å, and one S atom has moved 0.9 Å away from it. At a charge of +1, with one unpaired electron and 69% of the atoms' spin on two S and two Cu, it has 1 S at 2.00 Å and 2 Cu at 2.29 to 2.38 Å, and one S atom has moved 0.7 Å away from it.", "HSE06 often makes so wide a gap too narrow, by a few tenths of an eV or, in the widest, by over 2 eV, so levels may lie further from one edge or both than is given, and one just inside the true gap may be missed.", "Another form of this crystal is 2 meV per atom lower, so this one may be unstable to a distortion that this supercell can't hold."], "on_the_method": {"known_error": "This sort of defect wasn't checked systematically, but donors' levels deeper than 0.1 eV were 0.3 eV from measured ones on average, and anion vacancies' 0.5 eV."}}, "run_times": {"this_property": ["Our DFT code, r²SCAN single point (8 atoms, 75 k-points): 4 s on 4 vCPUs (AMD EPYC).", "Our DFT code, HSE06 single point with band energies (8 atoms, 75 k-points, bands at 3 k-points): 39 s on 16 vCPUs (AMD EPYC).", "Our DFT code, r²SCAN single point with band energies (8 atoms, 147 k-points, bands at 4 k-points): 10 s on 4 vCPUs (AMD EPYC).", "Our DFT code, r²SCAN DFPT Γ-point phonons, permittivity and Born charges with their ground state (8 atoms, 5×5×5 k-mesh, further k-points of its own for the field's response): 34 s on 16 vCPUs (AMD EPYC).", "pydefect, finite-size charge corrections, 22 runs: 2 to 5 s each on 4 vCPUs (AMD EPYC), summing to 59 s.", "Its runs, timed or not, include those on the perfect crystal, and the semilocal search for the defect's structures."]}}